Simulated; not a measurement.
{"formula": "CsNaTiO3", "space_group": "Cmcm", "property": "doping limits", "method": {"name": "r²SCAN supercells of the charged native defects, at one k-point, corrected for their size, and set against HSE06's band edges", "program": "VASP 6.6.1, with our DFT code for the band edges and the permittivity, and pydefect 0.10.1 for the correction", "known_error": "Where two crystals' limits differed by 0.75 eV or more, the one with the lower value had reached the higher measured carrier density in 26 of 26 p-type pairs, mostly against three oxides, and 36 of 47 n-type ones, and in wide gaps the limits can be too hopeful by 0.7 eV or more."}, "notes": ["The limits are from vacancies of Cs, Na, Ti and O; interstitial Cs, Na, Ti and O; the antisites O on Cs, O on Na, O on Ti, Cs on O, Na on O, Ti on O, Ti on Cs, Ti on Na and Na on Ti. Net charges are in brackets, with any spin. With its electrons paired, each is taken at its usual charges, or, if it has none, at growing charges of both signs, up to one that is too great for it, and beyond 4 only as far as its ions' full charges lead. Unpaired electrons are tried where one of those states has a level for them. A listed state needn't be the defect's stable one anywhere in the gap, and at a high charge may include carriers that the host traps beside it. The supercell has 72 atoms, and its images lie 11.2 Å apart. There, at one mean-value k-point, away from Γ, VASP relaxed 97 defect structures with PBEsol, and then, with r²SCAN, each defect's best at each charge that it held. A relaxation stops, often at its first step in the second functional, once it is predicted to gain under 4 meV more in the first or 8 meV in the second, and that gain is counted. One that runs out of steps may have up to 50 meV left. The size correction (after Kumagai and Oba) uses a static permittivity of 7.4 to 16.1 by axis.", "A limit is the Fermi level at which the first of these native defects costs nothing, and says nothing of whether a dopant dissolves or is shallow.", "Aligned by the mean electrostatic potential, HSE06's valence-band top lies 0.71 eV below r²SCAN's, and its conduction-band bottom 0.53 eV above r²SCAN's, whose gap is 3.92 eV with the supercell's settings. HSE06 can make a gap this wide too narrow, and both limits too hopeful. In our tests the limits were up to 0.7 eV too hopeful in main-group oxides and nitrides, and the gaps fell shortest in salts, while those of titanates and a tantalate were about right. The chemical potentials are bounded by the crystal's competing phases, calculated in our DFT code with r²SCAN at 0 K, and by O₂ at 1000 K and 1 bar, with free energies from CODATA and the NIST-JANAF tables. Any lower form of its own formula is ignored.", "The remaining notes are on the crystal's structure and ground state.", "In a wide-gap oxide of Ti, V, Nb, Ta, Mo or W, the gap in r²SCAN is typically 0 to 15% below the measured edge of absorption, by our tests."], "caution": "Some of these results are doubtful; see the notes after them.", "structure": {"cell": {"a": 6.007, "b": 11.207, "c": 5.627}, "sites": [["Cs", "4c", 0, 0.2317, 0.25], ["Na", "4c", 0, 0.9265, 0.25], ["Ti", "4c", 0, 0.5484, 0.25], ["O", "4c", 0, 0.7045, 0.25], ["O", "8e", 0.2885, 0, 0]], "relaxed_in": "r²SCAN", "starting_structure": "a calculated one from the Materials Project"}, "values": {"host_band_gap_eV": 5.16, "p_type_limit_above_valence_band_eV": 0.82, "n_type_limit_below_conduction_band_eV": 0.22, "growth_for_these_limits": "the best for each doping", "are_only_lower_bounds": true}, "ground_state": {"method": "r²SCAN", "program": "our DFT code", "energy_above_hull_meV_per_atom": 0, "magnetic_order": "none"}, "notes_on_the_results": {"notes": ["p-type limit: 0.82 eV, counted from the valence-band top into the gap. With the Fermi level there, the O vacancy (2+) costs nothing. This is in the growth that favours p-type doping most, with chemical potentials, counted from the elements at 0 K, of −1.69 eV for Cs, −1.85 eV for Na, −9.02 eV for Ti and −1.10 eV for O, in equilibrium with O₂ gas at 1000 K and 1 bar, solid Cs₂TiO₃ (structure by analogy) and solid Na₄TiO₄ from the Materials Project.", "In that growth, with the Fermi level at the valence-band top, the formation energies, in the order in which the donors would pin it, are −1.63 eV for the O vacancy (2+), −2.16 eV for Ti on Na (3+), −0.93 eV for Na on O (3+), −0.13 eV for interstitial Na (+), −0.17 eV for Cs on O (3+), 0.04 eV for Ti on Cs (3+), 0.34 eV for Ti on O (6+), 0.33 eV for interstitial Ti (4+), 1.75 eV for Ti on O (5+, spin 1/2), 0.95 eV for Ti on Na (2+, spin 1/2), 1.75 eV for Na on O (2+, spin 1/2), 2.70 eV for interstitial Ti (3+, spin 1/2), 2.15 eV for O on Na (2+, spin 1/2), 4.52 eV for Ti on O (4+), 2.85 eV for Ti on Cs (2+, spin 1/2), 3.09 eV for Cs on O (2+, spin 1/2), 1.92 eV for the O vacancy (+, spin 1/2), 2.25 eV for interstitial Cs (+), 7.35 eV for Ti on O (3+, spin 1/2), 2.98 eV for O on Na (+), 4.68 eV for O on Ti (+, spin 1/2), 4.87 eV for Na on O (+), 11.27 eV for Ti on O (2+), 6.69 eV for Cs on O (+) and 14.22 eV for Ti on O (+, spin 1/2). For a lower form of Ti on O (6+) there is only a rough estimate from PBEsol, by which it would pin the Fermi level later. Around the O vacancy (2+), one O atom nearby moves 1.1 Å, to lie between two empty sites, and then has 2 Ti at 1.85 Å.", "n-type limit: 0.22 eV, counted from the conduction-band bottom into the gap. With the Fermi level there, the Na vacancy (−) costs nothing. By HSE06's edges that is too near the edge to tell whether n-type doping is hindered. This is in the growth that favours n-type doping most, with chemical potentials, counted from the elements at 0 K, of 0.00 eV for Cs, −0.11 eV for Na, −0.54 eV for Ti and −5.07 eV for O, in equilibrium with elemental Cs, solid Na₂TiO₃ from Alexandria and solid TiO from the Materials Project. The limit depends on how stable solid Na₂TiO₃ really is, for which only a predicted structure was used.", "In that growth, with the Fermi level at the conduction-band bottom, the formation energies, in the order in which the acceptors would pin it, are −0.22 eV for the Na vacancy (−), −0.09 eV for the Cs vacancy (−), 1.56 eV for O on Cs (3−), 1.92 eV for Na on Ti (3−), 2.86 eV for O on Na (3−), 2.06 eV for interstitial O (2−), 4.15 eV for the Ti vacancy (4−), 5.19 eV for the Ti vacancy (3−, spin 1/2), 3.56 eV for Na on Ti (2−, spin 1/2), 3.73 eV for O on Cs (2−, spin 1/2), 3.99 eV for O on Na (2−, spin 1/2), 9.03 eV for O on Ti (4−), 5.33 eV for Ti on O (2−), 9.95 eV for O on Ti (3−, spin 1/2), 3.84 eV for interstitial O (−, spin 1/2), 5.19 eV for Ti on O (−, spin 1/2), 5.61 eV for O on Na (−), 5.73 eV for O on Cs (−), 12.29 eV for O on Ti (2−) and 14.70 eV for O on Ti (−, spin 1/2). Where a defect costs more at a greater charge, by these energies it never takes that charge with the Fermi level in the gap. Around the Na vacancy (−), its 5 nearest O (at first 2.38 to 2.49 Å away) move about 0.15 Å outwards.", "O on Cs (+), O on Na (3+) and O on Ti (2+) are left out, since each doesn't hold that charge here, and takes electrons from the valence band or from distant atoms. O on Ti (6−), O on Ti (5−), Cs on O (−), Na on O (−), Ti on O (4−) and Ti on O (3−) are left out, since each doesn't hold that charge here, and gives electrons to the conduction band or to distant atoms. Whether a defect holds a charge was tested only in PBEsol or r²SCAN, so a state that is left out might be held with the Fermi level between r²SCAN's band edge and HSE06's. The n-type limit lies beyond r²SCAN's own band edge, so such a state could pin the Fermi level sooner.", "A self-trapped electron in the perfect crystal, which isn't counted here, costs nothing with the Fermi level 0.57 eV below the conduction-band bottom, so by this method it pins the Fermi level there first."]}, "run_times": {"this_property": ["Our DFT code, r²SCAN single point (12 atoms, 48 k-points): 11 s on 4 vCPUs (Intel Xeon).", "Our DFT code, HSE06 single point with band energies, 2 runs (12 atoms, 36 k-points, bands at 1 k-point): 20 s each on 16 vCPUs (AMD EPYC).", "Our DFT code, r²SCAN single point with band energies (12 atoms, 90 k-points, bands at 4 k-points): 15 s on 4 vCPUs (Intel Xeon).", "Our DFT code, r²SCAN DFPT Γ-point phonons, permittivity and Born charges with their ground state (12 atoms, 48 k-points, further k-points of its own for the field's response): 19 s on 16 vCPUs (AMD EPYC).", "pydefect, finite-size charge corrections, 143 runs: 2 to 5 s each on 4 vCPUs, summing to 6.1 min.", "Its runs, timed or not, include those on the perfect crystal, and any on an element, but not those behind its hull of competing phases."]}}